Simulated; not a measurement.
{"formula": "Ca4PtAg2", "space_group": "R-3m", "property": "optical response and colour of a metal", "method": {"name": "r²SCAN", "program": "dft", "known_error": "In our tests on 21 metals, its reflectance near 633 nm missed the measured one by 4 percentage points in the median, but by 19 to 28 in copper, TiN and AuAl₂, and in an earlier test by 38 in VN."}, "notes": ["The spectrum is that of independent particles, without local fields or spin–orbit coupling. The free electrons' damping isn't calculated, but taken as 0.1 eV. The transitions between bands are smeared by 0.1 eV, and their lifetimes, which would smooth peaks and dips, are left out.", "A reflectance is a flat surface's at normal incidence, and the colour is that of its mirror reflection in daylight. They and ε are means over polarisations. The film is free-standing and has that mean ε, and the sunlight is AM1.5G. The sphere is far smaller than the wavelength, and a value for a range is a mean over photon energy. The dip is the lowest clear local minimum from 390 to 750 nm, and its place is only rough.", "r²SCAN puts the filled d bands of Ag too high, so any transitions from them begin too low, in a true metal by some tenths of an eV.", "The lowest plasmon is taken as the first energy at which ε₁ rises through zero with an ε₂ under 2, or under 5 if that zero is sharp. The strongest peak of energy loss can lie far higher. Over 8 eV ε₁ often grazes zero, so the plasmon can be many eV wide, and another zero could have counted. Its energy hasn't been tested against measurement."], "values": {"unscreened_plasma_energy_of_free_electrons_eV": 3.47, "least_unscreened_plasma_energy_over_polarisations_eV": 3.26, "polarisation_of_plasmon_and_onset": "none, as they are those of the mean ε", "lowest_plasmon_eV": 9.99, "interband_onset_eV": null, "reflectance_percent": {"450 nm": 44, "550 nm": 56, "633 nm": 62, "650 nm": 64}, "permittivity_at_633_nm": {"ε1": -6.2, "ε2": 6.8}, "dip_in_reflectance": {"wavelength_nm": 440, "reflectance_percent": 42}, "interband_ε2": {"0.5 eV": 74, "0.75 eV": 88, "1 eV": 35, "1.25 eV": 21, "1.5 eV": 10, "2 eV": 6.8, "3 eV": 6.1, "5 eV": 3.5}, "plasmonic_quality_−ε1/ε2_at_633_nm": 0.91, "colour_CIELAB": {"L*": 79, "a*": 1, "b*": 10, "C*": 10}, "sunlight_absorbed_by_an_opaque_piece_percent": 33, "daylight_through_a_10_nm_film_percent": 50, "width_of_hyperbolic_range_eV": 0.0, "absorption_of_a_small_sphere_in_water_um2_per_um3": {"400 to 700 nm": 40, "700 to 1350 nm": 5.0}, "mean_interband_ε2_from_800_to_2500_nm": 45}, "structure": {"cell": {"a": 5.083, "c": 25.226}, "sites": [["Ca", "6c", 0, 0, 0.1213], ["Ca", "6c", 0, 0, 0.3709], ["Pt", "3a", 0, 0, 0], ["Ag", "6c", 0, 0, 0.2493]], "relaxed_in": "r²SCAN", "starting_structure": "a calculated one from the Alexandria database"}, "ground_state": {"method": "r²SCAN", "program": "dft", "energy_above_hull_meV_per_atom": 94, "magnetic_order": "none"}, "notes_on_the_results": {"notes": ["The free electrons' plasma energy is 3.47 eV (3.6 across c and 3.3 along c). The mean ε₁ first rises through zero at 0.41 eV, but with an ε₂ of 82 that is too damped to count as a plasmon. The lowest zero that is sharp, or has little loss, is the plasmon at 9.99 eV.", "Up to 8 eV, the mean ε₂ of the transitions between bands has local peaks of 94 at 0.6 eV and 4.5 at 5.9 eV. It is already over 1 at 0.3 eV, the lowest energy that is looked at, so no onset is given. A clear window, in which it stays under 1 just above the plasmon, is looked for only where the plasmon lies under 5 eV.", "At 633 nm, depending on the polarisation, it reflects 59% across c and 67% along c, a contrast of 9 points by the unrounded values.", "Between 0.5 and 5 eV, a small sphere of it in water absorbs with its most prominent peak at 3.52 eV, where its cross-section for each volume is 90 μm² per μm³ and ε is −2.5 + 3.3i for the polarisation that absorbs most. The sphere's plasmon needs ε₁ near −3.5 and a small ε₂.", "From 0.35 eV to 0.51 eV, ε₁ is negative for one polarisation and positive for another, and that is the widest of several such stretches. But to count as hyperbolic it has to be larger in size than ε₂ in both, and no such range is 0.05 eV wide. Within that stretch it comes nearest at 0.38 eV, where ε is −15 + 87i across c and 12 + 70i along c."]}, "run_times": {"this_property": ["r²SCAN single point with independent-particle optics (7 atoms, 392 k-points, 127 bands, k·p interpolation between the k-points): 1.8 min on 4 vCPUs (Intel Xeon)."]}}